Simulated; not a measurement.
{"formula": "NaMnCrF6", "space_group": "P321", "property": "electric field gradients and quadrupole couplings", "method": {"name": "r²SCAN+U (U = 1.7 eV on Mn and 1 eV on Cr)", "program": "dft", "known_error": "In our tests on 74 crystals, none a known magnet or with a U, 83 quadrupole couplings lay typically 10% from the measured ones, but small ones can be far off, and in four salts with nearly degenerate d orbitals Fe's Mössbauer splittings were mostly 1.6 to 3 times too large."}, "notes": ["The gradients are for atoms at rest. Vzz is the tensor's principal value of largest size. A coupling is the size of eQVzz/h, for the isotope's tabulated quadrupole moment Q (Stone, IAEA, INDC(NDS)-0833, 2021). A site's number counts its element's sites in the structure's order.", "The gradients are those of the magnetic state, whose order, uneven filling of the orbitals or slight distortion can give a site a gradient or an asymmetry that the structure's symmetry forbids. Where it makes a site's atoms differ, the largest is given. An NQR line leaves out the hyperfine field of that order, which would split it.", "The remaining notes are on the crystal's structure and ground state.", "In our tests on five chlorides and bromides, the gap in r²SCAN with a U was up to 1.5 eV too narrow. We have tested no fluoride, whose gap may be several eV too narrow.", "r²SCAN+U can choose the wrong magnetic order, or give one to a crystal that really has none."], "caution": "The crystal's structure or ground state is in some doubt; see the notes after the results.", "values": {"sites": {"Na": {"Vzz_1e21_V_per_m2": -0.29, "asymmetry": 0.51, "Vzz_axis": "at 62° to its shortest bond (to F)", "isotope": "23Na", "quadrupole_coupling_size_MHz": 0.721, "highest_NQR_line_MHz": 0.376}, "Mn": {"Vzz_1e21_V_per_m2": -1.12, "asymmetry": 0.59, "isotope": "55Mn", "quadrupole_coupling_size_MHz": 8.91, "highest_NQR_line_MHz": 2.52}, "Cr1": {"Vzz_1e21_V_per_m2": -0.028, "asymmetry": 0.0, "isotope": "53Cr", "quadrupole_coupling_size_MHz": 0.101, "highest_NQR_line_MHz": 0.05}, "Cr2": {"Vzz_1e21_V_per_m2": 0.67, "asymmetry": 0.0, "isotope": "53Cr", "quadrupole_coupling_size_MHz": 2.44, "highest_NQR_line_MHz": 1.22}, "F1": {"Vzz_1e21_V_per_m2": 8.54, "asymmetry": 0.46}, "F2": {"Vzz_1e21_V_per_m2": 7.2, "asymmetry": 0.75}, "F3": {"Vzz_1e21_V_per_m2": 6.96, "asymmetry": 0.78}}}, "structure": {"cell": {"a": 8.988, "c": 4.983}, "sites": [["Na", "3e", 0.3699, 0, 0], ["Mn", "3f", 0.7014, 0, 0.5], ["Cr", "1a", 0, 0, 0], ["Cr", "2d", "1/3", "2/3", 0.4976], ["F", "6g", 0.097, 0.2011, 0.2214], ["F", "6g", 0.1305, 0.5911, 0.2858], ["F", "6g", 0.2248, 0.4595, 0.708]], "relaxed_in": "r²SCAN+U (U = 1.7 eV on Mn and 1 eV on Cr)", "starting_structure": "a measured one from the Crystallography Open Database"}, "ground_state": {"method": "r²SCAN+U", "program": "dft", "energy_above_hull_meV_per_atom": 0, "magnetic_order": "ferrimagnetic", "kind_of_order_is_decided_in_this_method": false}, "notes_on_the_results": {"notes": ["The remaining notes are on the crystal's structure and ground state.", "The magnetic order is undecided, since the lowest states are too close to rank with confidence.", "The gap depends on the order: in r²SCAN+U and on the same k-points, another state, with opposed spins and no net moment, has a gap that is 0.10 eV wider."]}, "run_times": {"this_property": ["r²SCAN+U single point with electric field gradients (27 atoms, 144 k-points, spin-polarised): 59 s on 16 vCPUs (AMD EPYC)."]}}